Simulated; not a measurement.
{"formula": "UH2I2Cl2", "space_group": "C2/m", "property": "effective masses", "method": {"name": "r²SCAN+rVV10 without spin–orbit coupling or phonons, as the bare bands' conductivity masses, averaged over each edge's carriers at 300 K", "program": "The DFT code and BoltzTraP2 26.3.1"}, "notes": ["A carrier's mass is the harmonic mean over directions.", "The distance to the next band is the least at one k-point, among the states within 0.1 eV of the edge.", "A density-of-states mass is that of one band with both spins which would hold as many carriers.", "The moments are held in their order, which a real crystal may have lost at 300 K. Another order, even of nearly the same energy, can halve or double a heavy mass.", "Values are capped at 50 mₑ. A heavier mass is only rough, and the interpolation's noise can make it far too light.", "In reality an actinide's 5f bands are much changed by spin–orbit coupling and by correlation, which are left out, so the figures for any edge that is made of them are only a rough guide.", "Coordinates of k are in the reciprocal axes of the conventional cell.", "The remaining notes are on the crystal's structure and ground state.", "A partly filled 5f shell has several states in r²SCAN, and a calculation can end in one that is up to 0.1 eV per atom above the lowest, with another gap and another ranking of the magnetic orders.", "The ground state's moments on uranium are the spins alone, without the orbital moments that spin–orbit coupling brings. The real moments on uranium, and their order, may be quite different, or they may vanish.", "r²SCAN puts the filled 5f levels of uranium too high and the empty ones too low, so the real gap may be much wider than r²SCAN's, as it was by 1.5 to 2 eV in our tests of three dioxides.", "With spin–orbit coupling a gap in r²SCAN+rVV10 is usually too narrow, so it needn't be nearer the real one than the gap without.", "r²SCAN+rVV10 can choose the wrong magnetic order, or give one to a crystal that really has none."], "caution": "Some of these results are doubtful; see the notes after them.", "structure": {"cell": {"a": 13.767, "b": 4.43, "c": 9.542, "beta": 133.3}, "sites": [["U", "2a", 0, 0, 0], ["H", "4i", 0.0356, 0, 0.524], ["I", "4i", 0.4282, 0, 0.1418], ["Cl", "4i", 0.2356, 0, 0.3202]], "relaxed_in": "r²SCAN+rVV10", "starting_structure": "a calculated one from the Alexandria database"}, "values": {"electron_mass_mₑ": 12, "electron_masses_by_direction_mₑ": {"at 3° from the normal to the ab plane": 7.5, "along b": 9.1, "at 3° from a": "over 50"}, "electron_density_of_states_mass_mₑ": 11, "effective_density_of_conduction_states_at_300_K_per_cm3": 8.8e+20, "conduction_bottom_at": "near k = (0, 0.4, 0.5)", "distance_to_the_next_conduction_band_of_its_spin_eV": 0.02, "distance_to_the_conduction_bottom_of_the_other_spin_eV": 0.73, "hole_mass_mₑ": 3.6, "hole_masses_by_direction_mₑ": {"along b": 1.3, "along a": 17, "normal to the ab plane": "over 50"}, "hole_density_of_states_mass_mₑ": 4.4, "effective_density_of_valence_states_at_300_K_per_cm3": 2.3e+20, "valence_top_at": "zone-boundary point k = (0, 0, 0.5)", "distance_to_the_next_valence_band_of_its_spin_eV": 0.12, "distance_to_the_valence_top_of_the_other_spin_eV": 1.16}, "ground_state": {"method": "r²SCAN+rVV10", "program": "dft", "energy_above_hull_meV_per_atom": 40, "magnetic_order": "ferromagnetic", "kind_of_order_is_decided_in_this_method": false}, "notes_on_the_results": {"notes": ["Electrons, whose edge lies at a point near k = (0, 0.4, 0.5): 7.48 mₑ at 3° from the normal to the ab plane, 9.09 along b and 210 at 3° from a, with a harmonic mean of 12.1. Their density-of-states mass, that of one band with both spins which would hold as many carriers as all their valleys do, is 10.7 mₑ. At the edge's own wavevector, the next band of its spin lies 0.13 eV higher. Among the states within 0.1 eV of the edge, that vertical distance falls to about 0.02 eV. The other spin's edge lies about 0.73 eV higher.", "Holes, whose edge lies at the zone-boundary point k = (0, 0, 0.5): 1.29 mₑ along b, 16.7 along a and 11000 normal to the ab plane, with a harmonic mean of 3.58. Their density-of-states mass, that of one band with both spins which would hold as many carriers as all their valleys do, is 4.37 mₑ. At the edge's own wavevector, the next band of its spin lies 0.25 eV lower. Among the states within 0.1 eV of the edge, that vertical distance falls to about 0.12 eV. The other spin's edge lies about 1.16 eV lower.", "The gap of these bands, 1.06 eV, is well under HSE06's, 3.00, so their edges may be other states than the real ones, or have other shapes.", "The remaining notes are on the crystal's structure and ground state.", "The magnetic order is undecided, since the lowest states are too close to rank with confidence."], "on_the_method": {"known_error": "We have no test on magnets or on bands as narrow as its electrons' and holes', whose masses depend strongly on the functional, and whose real carriers often hop as small polarons."}}, "run_times": {"this_property": ["r²SCAN+rVV10 single point with band energies, 6 runs (7 atoms, 192 k-points, spin-polarised): from 61 s (bands at 297 k-points) to 2.8 min (bands at 320 k-points) on 16 vCPUs, summing to 13 min.", "BoltzTraP2, band interpolation and Boltzmann transport (7 atoms, 5 bands, 598 irreducible k-points): 7 s on 4 vCPUs (AMD EPYC).", "Together these used 3.5 vCPU-hours."]}}